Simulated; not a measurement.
{"formula": "Sr3CaCu2O6", "space_group": "Cm", "property": "altermagnetism and spin splitting", "method": {"name": "r²SCAN+U (U = 3 eV on Cu)", "program": "dft", "known_error": "Its classing of a given order agreed with a second analysis for all 137 antiferromagnets in our tests, so it is as sure as the calculated order and structure."}, "notes": ["The remaining notes are on the crystal's structure and ground state.", "In our tests on ten oxides and oxychlorides of divalent Cu, the gap in r²SCAN with a U missed measured ones by 0.4 eV on average, and was from 1.0 too narrow to 0.4 too wide.", "r²SCAN+U can choose the wrong magnetic order, or give one to a crystal that really has none."], "values": {"is_altermagnet": false, "largest_spin_moment_within_a_sphere_μB": 0.54, "best_other_order_less_best_altermagnet_meV_per_magnetic_atom": -94}, "structure": {"cell": {"a": 13.03, "b": 3.88, "c": 6.883, "beta": 105.29}, "sites": [["Sr", "2a", 0, 0, 0], ["Sr", "2a", 0.0019, 0, 0.4969], ["Sr", "2a", 0.2969, 0, 0.6467], ["Ca", "2a", 0.2966, 0, 0.1463], ["Cu", "2a", 0.6493, 0, 0.3142], ["Cu", "2a", 0.6502, 0, 0.8319], ["O", "2a", 0.1524, 0, 0.3158], ["O", "2a", 0.1529, 0, 0.8335], ["O", "2a", 0.4903, 0, 0.2434], ["O", "2a", 0.4938, 0, 0.7445], ["O", "2a", 0.8049, 0, 0.3894], ["O", "2a", 0.8048, 0, 0.9124]], "relaxed_in": "r²SCAN+U (U = 3 eV on Cu)", "starting_structure": "a calculated one from the Materials Project"}, "ground_state": {"method": "r²SCAN+U", "program": "dft", "energy_above_hull_meV_per_atom": 11, "magnetic_order": "antiferromagnetic"}, "notes_on_the_results": {"notes": ["In the calculated order, spins are opposed in all of the Cu1–Cu2 pairs at 3.32 Å and in all at 3.56 Å. An element's sites are numbered as they come in the structure. The real crystal's pattern can be another.", "It isn't an altermagnet, since a translation takes one spin's atoms to the other's, which makes the two spins' bands the same at every k-point. Of the orders that were searched, the best altermagnet lies 94 meV per Cu higher. That compares the best order of each sort on the structure and k-points of the search's rougher runs, and so leaves out what each gains by relaxing."]}}